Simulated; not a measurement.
{"formula": "La6CoNiAg2", "space_group": "R-3", "property": "vacancy", "of": {"defect": "La vacancy", "charge": 0}, "method": {"name": "r²SCAN supercell, relaxed in a fixed cell", "program": "dft", "known_error": "In 25 pure metals the vacancy's energy was 0.3 eV from the measured one on average and up to 1.1 eV off; no alloy or metallic compound was checked, and of magnetic compounds only two oxides, whose O vacancies were 0.3 and 0.9 eV too high."}, "notes": ["The remaining notes are on the crystal's structure and ground state.", "r²SCAN puts the magnetic metals Cr, Fe and Co too low in energy beside many of their compounds, so one that has been made can seem unstable, most of all where that element is among its competing phases."], "structure": {"cell": {"a": 7.684, "c": 17.44}, "sites": [["La", "18f", 0.0064, 0.407, 0.7496], ["Co", "3a", 0, 0, 0], ["Ni", "3b", 0, 0, 0.5], ["Ag", "6c", 0, 0, 0.2507]], "relaxed_in": "r²SCAN", "starting_structure": "a calculated one from the Alexandria database"}, "values": {"formation_energy_with_its_atom_put_in_its_element_eV": null, "element_as": null, "change_of_net_moment_muB": null}, "ground_state": {"method": "r²SCAN", "program": "dft", "energy_above_hull_meV_per_atom": 86, "magnetic_order": "none"}, "notes_on_the_results": {"notes": ["Its energy isn't settled. Of the 33 atoms over 5.3 Å away, it moves 29 by more than the 0.5 Å that is allowed. The largest such move is La's 1.48 Å, so the supercell may be too small for it, or the crystal unstable. The crystal itself has a lower form, into which the defect lets it relax. With the atom put back, the supercell of 50 atoms relaxes to 9 meV per atom under the crystal, or 0.44 eV in all. There La has moved furthest, by 2.12 Å, and to within 0.1 Å the space group is P1. In a metal, so small a gain may come from the sampling of k-points. In a supercell of 50 atoms that repeats every 10.6 Å, the calculation gave 0.54 eV for the vacancy, against double hcp La (space group P6_3/mmc). The vacancy is set against the supercell relaxed without it, which lies 0.44 eV under the undistorted crystal. The cell's net moment changed by 0.76 μB. A lone vacancy's energy in this crystal may be very different, so nothing here counts as a value. A learned potential (PET-OMat) finds the crystal itself ready to distort, as DFT does, so DFT started from the undistorted crystal. Other minima weren't looked for, and one may be lower."]}, "run_times": {"this_property": ["The learned potential PET-OMat, relaxations of a supercell with a vacancy (49 atoms, 1 defect position): 85 s on 16 vCPUs (Intel Xeon).", "r²SCAN relaxation in a fixed cell, 3 runs (12 k-points): from 5.8 min (49 atoms, spin-polarised, 2 steps) to 10 min (50 atoms, 21 steps) on 16 vCPUs, summing to 23 min.", "r²SCAN single point, 4 runs: from 86 s (10 atoms, 600 k-points) to 18 min (50 atoms, 120 k-points) on 16 vCPUs, summing to 32 min.", "r²SCAN single point (10 atoms, 60 k-points): 32 s on 4 vCPUs (Intel Xeon).", "r²SCAN single point (49 atoms, 120 k-points, spin-polarised): 35 min on 32 vCPUs (Intel Xeon).", "Together these used 34 vCPU-hours.", "Its runs, timed or not, include those on the perfect crystal, but not any shared ones behind its element's energy."]}}